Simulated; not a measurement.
{"title": "Selective deposition: H₂ [hydrogen] on what MoO₂Cl₂ [dichlorodioxomolybdenum] leaves on wurtzite CoO(0001) with 5.7 bridging OH per nm² (a model of cobalt's native oxide)", "notation": "A star marks what is bound to the surface. ·H marks a molecule or ligand that has taken up a hydrogen. ·H₂ marks one that has taken up two. Where an atom is called the face's, it may be the fragment's.", "series": [{"series": "Selective deposition: H₂ [hydrogen] on what MoO₂Cl₂ [dichlorodioxomolybdenum] leaves on each surface", "what_changes": "the surface"}, {"series": "Selective deposition: H₂ [hydrogen] on what each precursor leaves on wurtzite CoO(0001) with 5.7 bridging OH per nm² (a model of cobalt's native oxide)", "what_changes": "the precursor"}, {"series": "Selective deposition: each co-reactant on what MoO₂Cl₂ [dichlorodioxomolybdenum] leaves on wurtzite CoO(0001) with 5.7 bridging OH per nm² (a model of cobalt's native oxide)", "what_changes": "the co-reactant"}], "method": {"slab": "The slab was cut from the bulk crystal, with 3 bilayers, an OH across each pair of top Co, and H on half of its back's O, so that every Co is Co(II) with four bonds. The whole slab was relaxed, and its lowest bilayer then held. An anneal with a learned potential moved half of the OH to other pairs, which r²SCAN+rVV10 found lower. Its moments are opposed, in the lowest collinear order that a search found, and its lattice is kept hexagonal. It carries the product of the fastest first reaction that was found, MoO₂Cl₂ → MoO₂Cl* + Cl*. For this record DFT relaxed all but the 40 held atoms of the slab's 125 (Co₄₈MoH₁₆O₅₈Cl₂), in a periodic cell of 12.74 by 12.74 Å at 120° (1.40 nm²) that is 27.5 Å high.", "dft": "Plane-wave PAW DFT in our DFT code, with a cutoff of 540 eV (around which the plane waves fade out), the Γ point alone, Gaussian smearing of 0.01 eV and a dipole correction. Each gas is one molecule in a box, at the same cutoff. Structures were converged on r²SCAN+rVV10's own forces, to 0.03 eV/Å unless a doubt says otherwise, by our optimiser, in which a learned potential only chooses the next point. Each energy is then a single point with a search for lower electronic states, magnetic ones included. That search keeps the slab's magnetic order. The values in HSE06-D3(BJ), optB88-vdW and rev-vdW-DF2 are such single points on r²SCAN+rVV10's structures, and not those methods' own minima or saddles. ωB97M-V was run only where r²SCAN+rVV10 gives the slab a gap of over 1.2 eV in all the states concerned.", "search_for_poses": "The bound state is the lowest unreacted one that the searches for reactions met, so only places near the reacting sites were tried.", "search_for_reactions": "The sorts of reaction were chosen by rule, from the molecule's groups and the face's sites. Each was searched with the potential PET-MAD (PET-MAD-S 1.6, learned from r²SCAN without spin), with D3(BJ) added, from many docked starts at a few sites of each kind, by climbing from half-made bonds and by driving them. A second search with a learned potential proposed further paths. DFT followed the likeliest paths of the likeliest sorts, going by their tops and by how firmly their products are held. A product is its own path's, and a lower one may lie at another site. A saddle has a negative curvature in DFT, and was followed down on both sides. No barrier was searched for between the gas, the bound state and a path's own start. A lower path, or another reaction altogether, may exist.", "warnings": "The optimiser's points go through the program's interface for dynamics, which can warn of a trajectory's energy whenever the search jumps to an unrelated structure. A real change of electronic state at a given structure shows against its single point, and is then listed as a doubt.", "states": "All of these are r²SCAN+rVV10's, unless a key names another method. An atom's number is its place in the cell, and a bonded neighbour is any atom within about 1.3 times the sum of the covalent radii, which at a saddle can be a mere contact. Energies count from the surface before the step, with any arriving gas far away. An imaginary wavenumber is from DFT's curvature along a direction that the optimiser's model gave, so its size is a lower limit. Atoms' moments are Hirshfeld's. A slab's gap and edges are those of the whole thin slab at its k-points, surface states and underside included, so they aren't the material's own. Where a molecule has no bound empty level, its LUMO is a state of its box. The dipole is the whole cell's, and is positive where its positive end is on top. Lists of vibrations hold the other atoms still, and so can give a smaller imaginary one. Positions are those of the molecule and the atoms that hold it, with the vacuum along +z."}, "known_errors": ["This method's transition states missed our check against measurements: r²SCAN+rVV10 put 18 of 19, mostly of small molecules on silicon and metals, lower against the gas than experiments do, and was off by 0.38 eV on average (76% of their mean size, or 3.7 decades in a rate at 250 °C), and rev-vdW-DF2 by 0.30 eV (59%). A second check judged r²SCAN+rVV10's mean errors by pass marks that we fixed beforehand. Its measurements are mostly of small molecules, and its desorptions mostly of weakly bound ones, near 200 K. The 55 free-energy barriers to desorption from metals were 22% off, mostly too high, which passes, but is no better than guessing one value for all (rev-vdW-DF2 was 30% off, mostly too low, and misses). Without Au and Ag r²SCAN+rVV10's error is 32%, which would miss. The 31 on bare oxides and graphite were 18% off, which passes (rev-vdW-DF2 was 29% off, and misses). The 20 prefactors of desorption were 1.5 decades off, mostly too high, which only just passes, but is no better than guessing one value for all. The 16 free-energy barriers to a first reaction on metals were 26% off, mostly too low, which misses (rev-vdW-DF2 was 26% off, mostly too low, and misses). The 14 free-energy barriers to a layer's decomposition on metals were 51% off, mostly too high, which misses, and is no better than guessing one value for all (rev-vdW-DF2 was 50% off, and misses). The worst was four times too high, in a perfect layer that left its fragments no free site, and 3 more layers gave no value. The 10 chances that a precursor reacts at a collision were 4.2 decades off, too high in 8, which misses, and is no better than guessing one value for all (rev-vdW-DF2 was 4.0 decades off, too high in 8, and misses). About half of those references are our estimates from the dose that saturates a face, whereas the calculation is for its best site. The 12 chances that H₂ or CH₄ reacts at a collision with a metal were 1.6 decades off, too high in 12, which passes (rev-vdW-DF2 was 1.0 decades off, too high in 10, and passes). The 43 full layers' densities were 27% off, which misses. On metals the outcome was right for 42 of 43 molecules that react on heating, and 18 of 27 that leave whole, which misses. Another 5 of its slowest cases hadn't ended. No rate was checked for a precursor of Mo, Ru or Hf, on a native oxide, or for any precursor on a layer.", "In r²SCAN+rVV10, 39 bound states moved by 0.02 eV on average (1% of the binding), and by 0.2 eV at most. The tops of 34 fastest reactions moved by 0.11 eV (11% of the barrier): four were lower by 0.1 to 0.5 eV, and three were higher, the worst by 0.8 and 1.2 eV. Once a slower reaction's top fell by 0.5 eV, which made it the fastest. Both searches share their potentials and their rules for sites, so they can miss the same path.", "Four cases with cobalt's spin, three of them on its oxide, were repeated in VASP as r²SCAN+rVV10 single points. Of their 14 energies, 12 agree within 0.03 eV (by 1% of their mean size, on average). The other two are 0.4 and 1.1 eV higher in VASP (32% and 24%), which kept another spin in the first, and probably another electronic state in the second. Two repeats on the metal didn't finish.", "Outside the rates, energies are electronic ones, extrapolated to no smearing, with no zero-point, thermal or entropy terms and no spin–orbit coupling. They hold for this slab and coverage, and the slab's size wasn't varied for this case.", "The face is one ideal slab, without steps, defects or impurities other than any that its description names, and it carries one such molecule in each cell.", "These are calculated steps on ideal slabs, and no forecast of whether or where a film grows, even where the methods agree. A rule that we built on such steps called 22 of 50 published cases of selective deposition rightly (44%), where always saying “no selectivity” gets 25.", "On the cobalt oxide, rev-vdW-DF2 and optB88-vdW nearly close the slab's gap (to 0.1 and 0.2 eV, against 0.9 in r²SCAN+rVV10 and 2.6 in HSE06-D3(BJ)), so their values there deserve less trust. For two layers' loss by heat they put the products 0.4 to 1.1 eV (18 to 36%) below r²SCAN+rVV10's, where HSE06-D3(BJ) put them 0.3 eV above."], "binding": {"value": {"quantity": "adsorption energy, which is negative where it binds. With its sign turned it's the barrier to desorption, if none lies in the way of adsorption", "eV": {"r²SCAN+rVV10": -0.14, "HSE06-D3(BJ)": 0.15, "optB88-vdW": -0.08, "rev-vdW-DF2": -0.06}, "agreement": "The slab's 4 methods with dispersion disagree on the sign, and span 0.29 eV, or 207% of r²SCAN+rVV10's value."}, "held_by": "no bond or hydrogen bond, going by distances", "shortest_distances_Å": {"its H to the face's Co": 2.95}, "states": {"the surface alone": {"bonded_neighbours_Å": {"Co87": "O72 2.02, O67 2.04, O71 2.04, O109 2.14, O107 2.16", "Co92": "O72 1.94, O73 1.98, O76 1.98, O119 1.99"}, "bader_charges_e": {"Co87": 1.34, "Co92": 1.27}, "moments_muB": {"cell": 0.0, "Co86": 2.62, "Co87": -2.62, "Co88": 2.62, "Co85": -2.61}, "gap_eV": {"r²SCAN+rVV10": 1.0, "HSE06-D3(BJ)": 2.63}, "band_edges_from_the_vacuum_eV": {"r²SCAN+rVV10": {"highest_filled": -4.62, "lowest_empty": -3.62}, "HSE06-D3(BJ)": {"highest_filled": -5.53, "lowest_empty": -2.9}}, "dipole_e_Å": -1.02}, "the free molecule": {"bonded_neighbours_Å": {"H126": "H127 0.74", "H127": "H126 0.74"}, "bader_charges_e": {"H126": 0.0, "H127": 0.0}, "homo_lumo_gap_eV": {"r²SCAN+rVV10": 10.91, "HSE06-D3(BJ)": 11.49}}, "the bound molecule": {"bonded_neighbours_Å": {"Co87": "O67 2.02, O72 2.02, O71 2.04, O109 2.08, O107 2.22", "Co92": "O72 1.96, O76 1.98, O73 2.06, O119 2.08, O123 2.20", "H126": "H127 0.75", "H127": "H126 0.75"}, "bader_charges_e": {"Co87": 1.34, "Co92": 1.34, "H126": -0.02, "H127": 0.01, "sum over the atoms from the gas": -0.01}, "moments_muB": {"cell": 0.0, "Co86": 2.62, "Co85": -2.62, "Co87": -2.62, "Co88": 2.62}, "gap_eV": {"r²SCAN+rVV10": 0.64, "HSE06-D3(BJ)": 1.58}, "dipole_e_Å": -0.57}}, "vibrations": {"method": "r²SCAN+rVV10, harmonic, with imaginary wavenumbers written as negative", "moving_atoms": "H2", "zero_point_energy_less_the_reactants_eV": 0.05, "wavenumbers_per_cm": [4333, 286, 208, 146, 128, 122]}, "positions_Å": "O67 4.68 -4.61 12.11; O71 7.98 -4.64 12.38; O72 6.46 -1.85 12.34; O73 7.91 0.87 12.25; O76 9.50 -2.00 12.03; Co87 6.26 -3.75 13.02; Co92 8.09 -1.03 13.03; O107 6.24 -5.66 14.14; O109 4.78 -2.83 14.15; O119 9.72 -0.92 14.32; O123 6.89 -0.29 14.72; H126 7.93 -3.60 15.45; H127 8.12 -2.88 15.45"}, "reactions": [{"sort": "transfer of its hydrogen to the fragment's Cl", "equation": "MoO₂Cl* + H₂ → MoHO₂* + HCl", "reacting_bonds": {"where_the_path's_search_began": "at the grafted Mo, with the molecule's hydrogen going straight to the Cl", "bonds_to_form": ["H127–Cl125", "Mo121–H126"], "bonds_to_break": ["H126–H127"], "bonds_free_to_break_or_stay": ["Mo121–Cl125"]}, "outcome": "One saddle was found on the path. DFT relaxed another start at this site to a minimum with the by-product still adsorbed, and that gives the products on the surface. No way to it was joined.", "values": [{"quantity": "barrier, from the bound molecule to the highest saddle", "eV": {"r²SCAN+rVV10": 1.34, "HSE06-D3(BJ)": 1.04, "optB88-vdW": 1.33, "rev-vdW-DF2": 1.27}, "agreement": "The slab's 4 methods with dispersion span 0.30 eV, or 22% of r²SCAN+rVV10's value."}, {"quantity": "energy of the highest saddle, from the reactants apart", "eV": {"r²SCAN+rVV10": 1.2, "HSE06-D3(BJ)": 1.19, "optB88-vdW": 1.25, "rev-vdW-DF2": 1.21}, "agreement": "The slab's 4 methods with dispersion agree on the sign, and span 0.06 eV, or 5% of r²SCAN+rVV10's value."}, {"quantity": "reaction energy with all the products on the surface, from the reactants apart", "eV": {"r²SCAN+rVV10": 0.83, "HSE06-D3(BJ)": 0.66, "optB88-vdW": 0.81, "rev-vdW-DF2": 0.8}, "agreement": "The slab's 4 methods with dispersion agree on the sign, and span 0.17 eV, or 20% of r²SCAN+rVV10's value."}, {"quantity": "reaction energy with the by-product in the gas, from the reactants apart", "eV": {"r²SCAN+rVV10": 1.33, "HSE06-D3(BJ)": 1.16, "optB88-vdW": 1.33, "rev-vdW-DF2": 1.27}, "agreement": "The slab's 4 methods with dispersion agree on the sign, and span 0.17 eV, or 13% of r²SCAN+rVV10's value."}, {"quantity": "desorption energy of the by-product, which includes the surface's relaxation afterwards, with no barrier searched for", "eV": {"r²SCAN+rVV10": 0.5, "HSE06-D3(BJ)": 0.5, "optB88-vdW": 0.51, "rev-vdW-DF2": 0.48}, "agreement": "The slab's 4 methods with dispersion agree on the sign, and span 0.03 eV, or 6% of r²SCAN+rVV10's value."}], "states": [{"state": "the path's start", "is": "a minimum", "energy_eV": -0.09, "lengths_Å": {"H127–Cl125": 4.35, "Mo121–H126": 4.06, "H126–H127": 0.75, "Mo121–Cl125": 2.28}, "bonded_neighbours_Å": {"Mo121": "O123 1.70, O113 1.76, O122 1.77, Cl125 2.28", "Cl125": "Mo121 2.28", "H126": "H127 0.75", "H127": "H126 0.75"}, "bader_charges_e": {"Mo121": 2.56, "Cl125": -0.54, "H126": 0.01, "H127": -0.01, "sum over the atoms from the gas": 0.0}, "moments_muB": {"cell": 0.0, "Co88": 2.62, "Co87": -2.62, "Co86": 2.62, "Co85": -2.61}, "gap_eV": {"r²SCAN+rVV10": 1.0, "HSE06-D3(BJ)": 2.63}, "dipole_e_Å": -1.0}, {"state": "the saddle", "is": "a saddle", "energy_eV": 1.2, "lengths_Å": {"H127–Cl125": 1.52, "Mo121–H126": 1.84, "H126–H127": 1.03, "Mo121–Cl125": 3.12}, "angles_deg": {"H126–H127–Cl125": 169, "Mo121–Cl125–H127": 40, "H127–H126–Mo121": 95, "Cl125–Mo121–H126": 55}, "imaginary_wavenumber_per_cm": 203, "bonded_neighbours_Å": {"Mo121": "O123 1.69, O122 1.77, O113 1.77, H126 1.84, Cl124 2.71", "Cl125": "H127 1.52", "H126": "Mo121 1.84", "H127": "Cl125 1.52"}, "bader_charges_e": {"Mo121": 2.51, "Cl125": -0.53, "H126": -0.33, "H127": 0.31}, "moments_muB": {"cell": 0.0, "Co88": 2.62, "Co87": -2.62, "Co86": 2.62, "Co85": -2.61}, "gap_eV": {"r²SCAN+rVV10": 1.01, "HSE06-D3(BJ)": 2.57}, "dipole_e_Å": -1.15}, {"state": "the path's end", "is": "a minimum", "energy_eV": 1.09, "lengths_Å": {"H127–Cl125": 1.33, "Mo121–H126": 1.75, "H126–H127": 1.46, "Mo121–Cl125": 3.85}, "bonded_neighbours_Å": {"Mo121": "O123 1.70, O113 1.77, O122 1.78, H126 1.75, Cl124 2.80", "Cl125": "H127 1.33", "H126": "Mo121 1.75", "H127": "Cl125 1.33"}, "bader_charges_e": {"Mo121": 2.47, "Cl125": -0.4, "H126": -0.37, "H127": 0.34}, "moments_muB": {"cell": 0.0, "Co88": 2.62, "Co87": -2.62, "Co86": 2.62, "Co85": -2.61}, "gap_eV": {"r²SCAN+rVV10": 1.01, "HSE06-D3(BJ)": 2.63}, "dipole_e_Å": -1.04}, {"state": "the surface after the step", "is": "a minimum", "lengths_Å": {"Mo121–H126": 1.72}, "bonded_neighbours_Å": {"Mo121": "O123 1.70, O122 1.77, O113 1.78, H126 1.72, Cl124 2.93", "H126": "Mo121 1.72"}, "bader_charges_e": {"Mo121": 2.45, "H126": -0.34}, "moments_muB": {"cell": 0.0, "Co88": 2.62, "Co87": -2.62, "Co86": 2.62, "Co85": -2.61}, "gap_eV": {"r²SCAN+rVV10": 1.0, "HSE06-D3(BJ)": 2.64}, "band_edges_from_the_vacuum_eV": {"r²SCAN+rVV10": {"highest_filled": -4.51, "lowest_empty": -3.51}, "HSE06-D3(BJ)": {"highest_filled": -5.43, "lowest_empty": -2.79}}, "dipole_e_Å": -0.93}, {"state": "the leaving gas", "is": "a molecule of HCl", "lengths_Å": {"H127–Cl125": 1.28}, "bonded_neighbours_Å": {"Cl125": "H127 1.28", "H127": "Cl125 1.28"}, "bader_charges_e": {"Cl125": -0.29, "H127": 0.29}, "homo_lumo_gap_eV": {"r²SCAN+rVV10": 7.77, "HSE06-D3(BJ)": 8.29}}, {"state": "the products together on the surface", "bonded_neighbours_Å": {"Mo121": "O123 1.70, O122 1.77, O113 1.77, H126 1.72", "Cl125": "H127 1.32", "H126": "Mo121 1.72", "H127": "Cl125 1.32"}, "bader_charges_e": {"Mo121": 2.45, "Cl125": -0.41, "H126": -0.34, "H127": 0.37}, "moments_muB": {"cell": 0.0, "Co86": 2.62, "Co87": -2.62, "Co88": 2.62, "Co85": -2.61}, "gap_eV": {"r²SCAN+rVV10": 1.0, "HSE06-D3(BJ)": 2.64}, "dipole_e_Å": -1.06}], "vibrations_at_its_top": {"method": "r²SCAN+rVV10, harmonic, with imaginary wavenumbers written as negative", "moving_atoms": "H2ClMoO", "zero_point_energy_less_the_reactants_eV": 0.09, "wavenumbers_per_cm": [1640, 1451, 1053, 973, 831, 691, 566, 422, 358, 304, 249, 139, 89, 59, -176]}, "positions_Å": {"the saddle": "O113 6.37 2.07 14.70; Mo121 7.76 2.21 15.79; O122 9.22 2.00 14.82; O123 7.72 0.84 16.79; Cl124 7.92 4.83 15.13; Cl125 5.46 3.48 17.48; H126 7.98 3.23 17.31; H127 6.98 3.38 17.48", "the surface after the step": "O113 6.46 1.97 14.80; Mo121 7.95 1.94 15.76; O122 9.44 2.07 14.80; O123 8.03 0.41 16.50; Cl124 7.92 4.80 15.16; H126 7.91 2.85 17.22"}}, {"sort": "transfer of its hydrogen to the fragment's O", "equation": "MoO₂Cl* + H₂ → MoHOCl(OH)*", "reacting_bonds": {"where_the_path's_search_began": "at the grafted Mo, with the molecule's hydrogen going straight to the O", "bonds_to_form": ["H127–O123", "Mo121–H126"], "bonds_to_break": ["H126–H127"]}, "outcome": "One saddle was found on the path.", "values": [{"quantity": "barrier, from the bound molecule to the highest saddle", "eV": {"r²SCAN+rVV10": 1.53, "HSE06-D3(BJ)": 1.83, "optB88-vdW": 1.57, "rev-vdW-DF2": 1.47}, "agreement": "The slab's 4 methods with dispersion span 0.36 eV, or 24% of r²SCAN+rVV10's value."}, {"quantity": "energy of the highest saddle, from the reactants apart", "eV": {"r²SCAN+rVV10": 1.39, "HSE06-D3(BJ)": 1.97, "optB88-vdW": 1.49, "rev-vdW-DF2": 1.42}, "agreement": "The slab's 4 methods with dispersion agree on the sign, and span 0.58 eV, or 42% of r²SCAN+rVV10's value."}, {"quantity": "reaction energy with all the products on the surface, from the reactants apart", "eV": {"r²SCAN+rVV10": 0.16, "HSE06-D3(BJ)": 0.43, "optB88-vdW": 0.25, "rev-vdW-DF2": 0.21}, "agreement": "The slab's 4 methods with dispersion agree on the sign, and span 0.27 eV, or 169% of r²SCAN+rVV10's value."}], "notes": ["HSE06-D3(BJ)'s values are less sure, since the program warned of the saddle and the path's end (dispersion reference change)."], "states": [{"state": "the saddle", "is": "a saddle", "energy_eV": 1.39, "lengths_Å": {"H127–O123": 1.26, "Mo121–H126": 1.94, "H126–H127": 1.03}, "angles_deg": {"H126–H127–O123": 144, "H127–H126–Mo121": 74}, "imaginary_wavenumber_per_cm": 1462, "bonded_neighbours_Å": {"Mo121": "O122 1.74, O113 1.77, O123 1.90, H127 1.93, H126 1.94, Cl125 2.32", "O123": "H127 1.26, Mo121 1.90", "H126": "Mo121 1.94", "H127": "O123 1.26, Mo121 1.93"}, "bader_charges_e": {"Mo121": 2.43, "O123": -1.09, "H126": -0.35, "H127": 0.39, "sum over the atoms from the gas": 0.04}, "moments_muB": {"cell": 0.0, "Co85": -2.63, "Co88": 2.62, "Co87": -2.62, "Co86": 2.62}, "gap_eV": {"r²SCAN+rVV10": 0.31, "HSE06-D3(BJ)": 1.06}, "dipole_e_Å": -0.69, "other_bonds_since_the_reactants": "Co83–Cl124 formed"}, {"state": "the path's end", "is": "a minimum", "energy_eV": 0.16, "lengths_Å": {"H127–O123": 0.98, "Mo121–H126": 1.71, "H126–H127": 2.49}, "bonded_neighbours_Å": {"Mo121": "H126 1.71, O113 1.76, O122 1.77, O123 1.95, Cl125 2.33", "O123": "H127 0.98, Mo121 1.95, Co92 2.14", "H126": "Mo121 1.71", "H127": "O123 0.98"}, "bader_charges_e": {"Mo121": 2.39, "O123": -1.2, "H126": -0.3, "H127": 0.64, "sum over the atoms from the gas": 0.34}, "moments_muB": {"cell": 0.0, "Co85": -2.63, "Co86": 2.62, "Co87": -2.61, "Co88": 2.6}, "gap_eV": {"r²SCAN+rVV10": 0.42, "HSE06-D3(BJ)": 1.32}, "dipole_e_Å": -0.85, "other_bonds_since_the_reactants": "Co83–Cl124 and Co92–O123 formed, and Co83–O109 parted"}]}], "other_sorts_that_were_searched": [{"sort": "addition of its H–H to the fragment's oxygen", "equation": "MoO₂Cl* + H₂ → (MoO₂Cl·H₂)*, with its H–H bond parted", "outcome": "The potential ranked it behind those above, so DFT didn't follow it."}], "rates": {"about": "Rates are by transition-state theory, from each named method's energies on r²SCAN+rVV10's structures, with a value for each temperature. The spread is the range of the methods' logarithms. rev-vdW-DF2 and optB88-vdW are close kin, so their agreement shows little. Gases are ideal, with their translation, rigid rotation, symmetry number and spin. Calculated vibrations are r²SCAN+rVV10's harmonic ones, of the whole molecule and of the surface's light atoms that it engages. A small imaginary one counts as real, and any under 50 cm⁻¹ is raised to that. Estimated vibrations come from a rule of ours, which turns a gas's rigid motions into soft vibrations and is fitted to calculated ones, so their prefactors are only typical ones. On 919 calculated states, most of them outside that fit, it misses the free energy's thermal part by 12% on average (about 13-fold in a rate at 280 °C), and by far more with bulky ligands, so it's shifted to match a like calculated state where there is one. Where H₂ meets a precursor's fragment, the estimate for a top or an added product is instead the median of the like calculated ones, which misses those by 7% on average. Every site is taken to cover 0.2 nm², to match the calculated one, to ignore its neighbours and to trap each molecule that strikes it while it's empty. Desorption follows from that by detailed balance. “At once” marks a constant over kT/h, about 10¹³ s⁻¹, where this theory fails and no spread is given. A reaction's rate is how fast an unreacted site is converted for good, if that were its only reaction. A product can fall back until its by-product leaves, or until a further step uses it up, which is assumed to take a second. Only the time that a site spends unreacted is counted, so a rate can exceed that step's. The rate includes the wait for a molecule, so it can't exceed the collisions, and methods that all reach that limit may still differ on the barrier. Tunnelling, other conformers and a weakly bound molecule's free gliding are left out, so the spread isn't the whole error. These are single steps on an ideal face, and not rates of growth.", "celsius": [150, 250, 350, 450], "gas_pressure_Pa": 10, "log10_collisions_with_a_site_per_second": [5.3, 5.2, 5.2, 5.1], "the_whole_molecule": {"vibrations": "calculated", "entropy_of_adsorption_J_per_mol_K_at_250_C_and_1_bar": -73, "desorption": {"log10_prefactor_per_second_at_250_C": 12.8, "arrhenius_activation_energy_eV_at_250_C": {"r²SCAN+rVV10": 0.05}, "log10_rate_constant_per_second": {"r²SCAN+rVV10": [12.1, 12.3, 12.3, 12.4], "rev-vdW-DF2": ["at once", "at once", 13.0, 13.0], "optB88-vdW": [12.9, 12.9, 12.9, 12.8], "HSE06-D3(BJ)": ["at once", "at once", "at once", "at once"]}}, "log10_share_of_sites_taken_if_it_did_not_react": {"r²SCAN+rVV10": [-6.9, -7.1, -7.2, -7.2], "rev-vdW-DF2": [-7.9, -7.9, -7.9, -7.8], "optB88-vdW": [-7.6, -7.7, -7.7, -7.7], "HSE06-D3(BJ)": [-10.3, -9.8, -9.5, -9.2], "spread": [3.4, 2.7, 2.3, 2.0]}}, "reactions": [{"equation": "MoO₂Cl* + H₂ → MoHO₂* + HCl", "vibrations": "calculated", "over_its_transition_state_from_the_bound_molecule": {"log10_prefactor_per_second_at_250_C": 10.2, "arrhenius_activation_energy_eV_at_250_C": {"r²SCAN+rVV10": 1.29, "rev-vdW-DF2": 1.22, "optB88-vdW": 1.28, "HSE06-D3(BJ)": 0.99}, "log10_rate_constant_per_second": {"r²SCAN+rVV10": [-5.2, -2.2, -0.2, 1.2], "rev-vdW-DF2": [-4.3, -1.6, 0.3, 1.7], "optB88-vdW": [-5.0, -2.1, -0.2, 1.3], "HSE06-D3(BJ)": [-1.6, 0.7, 2.2, 3.3], "spread": [3.6, 2.9, 2.4, 2.1]}}, "log10_reverse_rate_constant_per_second": {"r²SCAN+rVV10": [8.1, 8.9, 9.4, 9.7], "rev-vdW-DF2": [7.5, 8.4, 9.0, 9.4], "optB88-vdW": [7.3, 8.2, 8.8, 9.3], "HSE06-D3(BJ)": [6.2, 7.3, 8.1, 8.6], "spread": [1.9, 1.6, 1.3, 1.1]}, "desorption_of_its_by_product": {"log10_prefactor_per_second_at_250_C": 14.9, "arrhenius_activation_energy_eV_at_250_C": {"r²SCAN+rVV10": 0.43, "rev-vdW-DF2": 0.41, "optB88-vdW": 0.45, "HSE06-D3(BJ)": 0.43}, "log10_rate_constant_per_second": {"r²SCAN+rVV10": [9.8, 10.8, 11.4, 11.9], "rev-vdW-DF2": [10.1, 11.0, 11.6, 12.1], "optB88-vdW": [9.6, 10.6, 11.3, 11.8], "HSE06-D3(BJ)": [9.8, 10.8, 11.5, 11.9], "spread": [0.5, 0.4, 0.3, 0.3]}}, "log10_chance_that_a_colliding_molecule_reacts_before_it_leaves": {"r²SCAN+rVV10": [-17.3, -14.5, -12.6, -11.2], "rev-vdW-DF2": [-17.5, -14.7, -12.7, -11.3], "optB88-vdW": [-17.9, -15.0, -13.0, -11.6], "HSE06-D3(BJ)": [-17.2, -14.4, -12.5, -11.1], "spread": [0.7, 0.6, 0.5, 0.5]}, "log10_rate_per_site_per_second_if_it_were_the_only_reaction": {"r²SCAN+rVV10": [-12.0, -9.3, -7.4, -6.1], "rev-vdW-DF2": [-12.3, -9.5, -7.6, -6.2], "optB88-vdW": [-12.7, -9.8, -7.8, -6.4], "HSE06-D3(BJ)": [-11.9, -9.2, -7.3, -6.0], "spread": [0.8, 0.6, 0.5, 0.4]}}, {"equation": "MoO₂Cl* + H₂ → MoHOCl(OH)*", "note": "By r²SCAN+rVV10 at 250 °C its product mostly falls back, so its rate rests on the assumed further step, and would be higher if that is quicker.", "vibrations": "calculated and estimated", "over_its_transition_state_from_the_bound_molecule": {"log10_prefactor_per_second_at_250_C": 10.5, "log10_rate_constant_per_second": {"r²SCAN+rVV10": [-7.2, -3.8, -1.5, 0.1], "rev-vdW-DF2": [-6.5, -3.2, -1.0, 0.6], "optB88-vdW": [-7.6, -4.2, -1.8, -0.1], "HSE06-D3(BJ)": [-10.7, -6.6, -3.9, -1.9], "spread": [4.2, 3.4, 2.9, 2.5]}}, "log10_rate_per_site_per_second_if_it_were_the_only_reaction": {"r²SCAN+rVV10": [-14.4, -13.5, -13.0, -12.7], "rev-vdW-DF2": [-15.0, -14.0, -13.5, -13.1], "optB88-vdW": [-15.6, -14.4, -13.8, -13.4], "HSE06-D3(BJ)": [-21.0, -16.6, -15.2, -14.6], "spread": [6.6, 3.1, 2.2, 1.9]}}]}, "run_times": ["r²SCAN+rVV10 relaxation in our DFT code, with the learned potential PET-MAD, given Zn for Co, choosing the steps, 8 runs (125 to 127 atoms): 736 to 2,991 s each on 16 vCPUs (AMD EPYC, Intel Xeon).", "r²SCAN+rVV10 single point in our DFT code, with a search for lower electronic states, 15 runs (125 to 127 atoms): 422 to 2,793 s each on 16 vCPUs (AMD EPYC, Intel Xeon).", "r²SCAN+rVV10 relaxation of a molecule in our DFT code, with the learned potential PET-MAD choosing the steps, 2 runs (2 atoms): 13 to 23 s each on 8 vCPUs (AMD EPYC, Intel Xeon).", "r²SCAN+rVV10 single point of a molecule in our DFT code, with a search for lower electronic states, 2 runs (2 atoms): 18 to 29 s each on 8 vCPUs (AMD EPYC, Intel Xeon).", "search for the step's paths with the learned potential PET-MAD and D3(BJ) (127 atoms): 1,254 s on 32 vCPUs (AMD EPYC).", "first guesses at the step's saddles with the learned potential PET-MAD and D3(BJ), 3 runs (127 atoms): 264 to 498 s each on 16 vCPUs (AMD EPYC, Intel Xeon).", "searches for saddles and their ends with a learned potential, and not DFT, 9 runs (127 atoms): 4 to 113 s each on one shared H100.", "turning groups about their bonds, with no energies, 3 runs: 1 to 3 s each on 4 vCPUs (AMD EPYC, Intel Xeon).", "checks of the proposed structures with the learned potential PET-MAD and D3(BJ), 3 runs (127 atoms): 200 to 298 s each on 8 vCPUs (AMD EPYC, Intel Xeon).", "search for the step's paths with the learned potential PET-MAD and D3(BJ), 2 runs (127 atoms): 794 to 2,840 s each on 16 vCPUs (AMD EPYC).", "r²SCAN+rVV10 search for saddles and their ends in our DFT code, with the learned potential PET-MAD, given Zn for Co, choosing the steps, 3 runs (127 atoms): 3,180 to 15,495 s each on 16 vCPUs (AMD EPYC, Intel Xeon).", "r²SCAN+rVV10 relaxation in our DFT code, with the learned potential PET-MAD, given Zn for Co, choosing the steps (127 atoms): 65 s on one H100.", "anneals by molecular dynamics, and relaxations with a learned potential, and not DFT, 2 runs (125 to 127 atoms): 26 to 57 s each on one shared H100.", "rev-vdW-DF2 single point of a molecule in our DFT code, with a search for lower electronic states, 2 runs (2 atoms): 10 to 27 s each on 8 vCPUs (AMD EPYC, Intel Xeon).", "optB88-vdW single point of a molecule in our DFT code, with a search for lower electronic states, 2 runs (2 atoms): 10 to 26 s each on 8 vCPUs (AMD EPYC, Intel Xeon).", "HSE06-D3(BJ) single point of a molecule in our DFT code, with a search for lower electronic states, 2 runs (2 atoms): 9 to 24 s each on 8 vCPUs (AMD EPYC, Intel Xeon).", "rev-vdW-DF2 single point in our DFT code, with a search for lower electronic states, 2 runs (125 to 127 atoms): 180 to 950 s each on 16 vCPUs (AMD EPYC, Intel Xeon).", "optB88-vdW single point in our DFT code, with a search for lower electronic states, 2 runs (125 to 127 atoms): 414 to 434 s each on 16 vCPUs (Intel Xeon).", "HSE06-D3(BJ) single point in our DFT code, with a search for lower electronic states, 2 runs (125 to 127 atoms): 1,524 to 3,276 s each on 16 vCPUs (AMD EPYC, Intel Xeon).", "rev-vdW-DF2 single points on 4 structures in our DFT code, with a search for lower electronic states (127 atoms): 857 s on 16 vCPUs (AMD EPYC).", "optB88-vdW single points on 4 structures in our DFT code, with a search for lower electronic states (127 atoms): 2,970 s on 16 vCPUs (Intel Xeon).", "HSE06-D3(BJ) single points on 4 structures in our DFT code, with a search for lower electronic states (127 atoms): 25,979 s on 16 vCPUs (Intel Xeon).", "r²SCAN+rVV10 search for saddles and their ends in our DFT code, with the learned potential PET-MAD, given Zn for Co, choosing the steps, 3 runs (127 atoms): 360 to 3,459 s each on one H100.", "rev-vdW-DF2 single points on 3 structures in our DFT code, with a search for lower electronic states (127 atoms): 1,070 s on 16 vCPUs (Intel Xeon).", "optB88-vdW single points on 3 structures in our DFT code, with a search for lower electronic states (127 atoms): 1,799 s on 16 vCPUs (Intel Xeon).", "HSE06-D3(BJ) single points on 3 structures in our DFT code, with a search for lower electronic states (127 atoms): 5,622 s on 16 vCPUs (AMD EPYC).", "r²SCAN+rVV10 force constants by finite differences in our DFT code, 10 runs (125 to 127 atoms): 615 to 5,175 s each on 16 vCPUs (AMD EPYC, Intel Xeon).", "r²SCAN+rVV10 force constants by finite differences in our DFT code, 2 runs (2 atoms): 25 to 33 s each on 8 vCPUs (AMD EPYC)."]}